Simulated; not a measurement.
{"what": "The passage of one Si atom through graphene with a six-atom hole (one ring).", "series": ["Non-metal atoms through graphene with a six-atom hole (one ring) (the atom changes)", "Si atoms through openings in graphene (the opening changes)", "Si atoms through sheets with a six-atom hole (one ring) (the sheet changes)"], "method": "Plane-wave PAW DFT in VASP 6.6.1, with Gaussian smearing of 0.05 eV, and a correction of the energy for the cell's dipole. Structures, and every value that names no other method, are from r²SCAN+rVV10 on a shifted 2×2 k-mesh, at its own lattice constant. Structures, paths and vibrations are on quicker settings (450 eV, coarser grids and softer datasets), and the values under energies are single points at 500 eV. At each minimum and top the next lower total moment was tried too. So was the next higher, if the free guest and the empty sheet have that much, if moments were opposed, or if the gap for turning a spin was under 1.2 eV. Where a low-lying state had two or more unpaired electrons on separate atoms, one start with those opposed was tried as well. The values of HSE06+D3(BJ), rev-vdW-DF2, RPBE+D3(0) are single points at those structures, from r²SCAN+rVV10's lowest spin state and any of another total within 0.4 eV, and not their own minima or saddles. D3 is added by the library dftd3, with no three-body term. Each value under energies includes the change that r²SCAN+rVV10 gave on a shifted 4×4 k-mesh. The periodic cell is neutral, with one guest, and the sheet free-standing, with no substrate or field. Spin is collinear, with no spin–orbit coupling. Energies are static, with no zero-point or thermal terms, except where they say so.", "search": "The learned potential PET-MAD-S 1.6 proposed the structures: it dropped the atom on up to ten spots of each face (or of one, where they're alike) and put it at 16 random places in the sheet, all within 3.4 Å of the defect's middle. The minima and tops given here were then relaxed in r²SCAN+rVV10, with every atom free and the cell fixed, by our own optimiser. A hop's images were roughly relaxed across it, each with a spring to its proposed place, and its saddle was then converged with no spring. A saddle's order was tested only in the guest's own vibrations. The atom was also dropped into the widest channel in r²SCAN+rVV10 itself, and straight over the potential's best landing if that lay within the sheet and no other drop had reached it. The potential disfavours an unbonded atom, so DFT also tried it in the widest straight channel, which promised no lower way. The path is the lowest over all those hops, which may be joined through copies by symmetry. Hops that looked far lower than the highest weren't climbed. No path was tried on which the atom stays behind in place of one of the sheet's, or carries one away, so a lower route may exist.", "lab_check": "This kind missed its only measured barrier: r²SCAN+rVV10 gives 4.2 eV for H through flat graphene, four times the 1.0 eV that one lab infers for it (Sun et al., arXiv:1912.09220), perhaps of another process. H's binding to graphene is within 3% of a value inferred from its lifetime on graphite, and Si's bond in graphene's vacancy within 4% of its imaged length. Six of seven observed sites or moments are right. The exception is H on h-BN, which is seen on B in a thin film, and here rests unbonded. Nothing is checked for the chalcogenides, or for a barrier at a defect.", "known_errors": "The search can miss a lower path or minimum. Two random cases that were searched again, harder and from another seed, gave the same within 1 meV, which is too few to say how often. The cell's size is still untested for atoms. The other functionals are at the main one's lattice constant, so part of their spread is strain. In graphene and h-BN, RPBE gains about 0.8 eV for each Å by which the sheet's bonds lengthen in all, which can be most of a low barrier, and rev-vdW-DF2 a third of that. ", "definitions": "A minimum counts if the guest has pulled none of the sheet's atoms from its place and lies within 4.2 Å of the defect's axis, or else only where no other was found. A landing is the lowest such one that an atom dropped from that side relaxed into, which can lie within the sheet, or any lower one on the paths at over 0.5 Å from the middle on that side, if the way from there has the same top. A barrier is the path's top over that landing, so it leaves out the energy to get away again afterwards. The binding energy is the free atom's and the empty sheet's, less that of the deepest minimum that counts, which needn't lie on the path. A height is over the sheet's middle plane, as that lies about the atom. ", "empty_sheet": {"cell": "C66", "lattice_constant_A": 2.456, "faces_are_alike": true, "widest_straight_channel_radius_to_the_nuclei_A": 2.92, "buckling_A": 0.0, "cell_moment_muB": 0, "largest_opposed_moments_in_the_atoms'_spheres_muB": {"r²SCAN+rVV10": [0.58, -0.58], "HSE06+D3(BJ)": [0.58, -0.58], "rev-vdW-DF2": [0.51, -0.51], "RPBE+D3(0)": [0.52, -0.52]}, "about": "It was relaxed from the lowest form that an earlier search, in our DFT code, had found from starts near the plain cut. One whose atoms have hopped to other sites could be lower.", "largest_move_as_the_opening_relaxed_A": 0.09}, "free_atom_moment_muB": {"r²SCAN+rVV10": 2.0, "HSE06+D3(BJ)": 2.0, "rev-vdW-DF2": 2.0, "RPBE+D3(0)": 2.0}, "outcome": "In r²SCAN+rVV10 no hump of the path rises 0.02 eV over its highest minimum, so that minimum is given as its top. In r²SCAN+rVV10 the top lies 7.0 eV under the free atom, so the barrier and any rate are only those of moving between two bound sites, and not of getting free. In r²SCAN+rVV10 the opening holds the atom 6.4 eV more tightly than the perfect sheet's face does, so getting away costs more than passing.", "energies": {"barrier_from_above_eV": {"r²SCAN+rVV10": 0.0, "HSE06+D3(BJ)": 0.0, "rev-vdW-DF2": 0.0, "RPBE+D3(0)": 0.0}, "binding_energy_eV": {"r²SCAN+rVV10": 6.96, "HSE06+D3(BJ)": 7.22, "rev-vdW-DF2": 7.33, "RPBE+D3(0)": 6.93}, "top_over_the_free_atom_eV": {"r²SCAN+rVV10": -6.96, "HSE06+D3(BJ)": -7.22, "rev-vdW-DF2": -7.33, "RPBE+D3(0)": -6.93}, "deepest_minimum_over_an_adatom_on_the_perfect_sheet_eV": {"r²SCAN+rVV10": -6.39, "HSE06+D3(BJ)": -6.68, "rev-vdW-DF2": -6.64, "RPBE+D3(0)": -6.5}, "top_over_an_adatom_on_the_perfect_sheet_eV": {"r²SCAN+rVV10": -6.39, "HSE06+D3(BJ)": -6.68, "rev-vdW-DF2": -6.64, "RPBE+D3(0)": -6.5}}, "agreement": {"barrier_from_above": "The 4 functionals span 0.000 eV, and agree on the sign.", "binding_energy": "The 4 functionals span 0.40 eV (6% of r²SCAN+rVV10's value), and agree on the sign.", "top_over_the_free_atom": "The 4 functionals span 0.40 eV (6% of r²SCAN+rVV10's value), and agree on the sign."}, "landing_from_above": {"height_A": 0.35, "nearest_neighbours_A": {"C": [1.9, 1.93]}, "moment_in_the_guest's_paw_sphere_muB": 0.04, "guest_bader_charge_e": 1.41, "largest_move_of_a_sheet_atom_A": 0.15, "cell_moment_muB": {"r²SCAN+rVV10": 2.0, "HSE06+D3(BJ)": 0.0, "rev-vdW-DF2": 0.0, "RPBE+D3(0)": 0.0}, "largest_opposed_moments_in_the_atoms'_spheres_muB": {"r²SCAN+rVV10": [0.56, -0.57], "HSE06+D3(BJ)": [0.57, -0.58], "rev-vdW-DF2": [0.52, -0.52], "RPBE+D3(0)": [0.52, -0.53]}, "about_the_moments": "On so coarse a k-mesh a hybrid can give a sheet with little or no gap a false moment."}, "top_of_the_path": {"height_A": 0.35, "nearest_neighbours_A": {"C": [1.9, 1.93]}, "moment_in_the_guest's_paw_sphere_muB": 0.04, "guest_bader_charge_e": 1.41, "largest_move_of_a_sheet_atom_A": 0.15, "cell_moment_muB": {"r²SCAN+rVV10": 2.0, "HSE06+D3(BJ)": 0.0, "rev-vdW-DF2": 0.0, "RPBE+D3(0)": 0.0}, "largest_opposed_moments_in_the_atoms'_spheres_muB": {"r²SCAN+rVV10": [0.56, -0.57], "HSE06+D3(BJ)": [0.57, -0.58], "rev-vdW-DF2": [0.52, -0.52], "RPBE+D3(0)": [0.52, -0.53]}, "about_the_moments": "On so coarse a k-mesh a hybrid can give a sheet with little or no gap a false moment.", "energy_of_deforming_the_sheet_alone_eV": 0.41}, "held_in_the_widest_channel": {"about": "In r²SCAN+rVV10 on the quicker settings, with the atom held at the height at which that is narrowest, and all else roughly relaxed on a spring. It needn't be a minimum or a saddle.", "over_the_free_atom_eV": -4.72}, "path": {"about": "From above to below, in r²SCAN+rVV10 on the quicker settings and the coarser mesh. Energies count from the landing from above, and the images' include the smearing's entropy. Images are only roughly relaxed, on springs, and can lie a few per cent over a saddle. Of two humps in a hop that mirror each other only one was climbed.", "steps": [{"minimum_eV": 0.0, "height_A": 0.35, "nearest_neighbours_A": {"C": [1.9, 1.93]}}, {"hop": "climbed", "top_eV": "at one of its ends", "images_height_A": [0.35, 0.17, 0.0, -0.17, -0.35], "images_eV": [0.0, 0.0, 0.01, 0.0, 0.0], "images_cell_moment_muB": [2.0, 0.0, 0.0, 0.0, 2.0]}, {"minimum_eV": 0.0, "height_A": -0.35, "nearest_neighbours_A": {"C": [1.9, 1.93]}}], "crosses_this_far_from_the_axis_A": 1.1}, "structures": {"about": "Cartesian positions in Å, from r²SCAN+rVV10, of the guest and then of 24 of the sheet's atoms about its way.", "cell": [[14.737, 0.0, 0.0], [-7.368, 12.762, 0.0], [0.0, 0.0, 14.0]], "empty": ["C -1.22 3.55 0.00", "C 0.00 2.92 0.00", "C 2.46 -2.83 0.00", "C 3.69 -3.55 0.00", "C 2.53 -1.46 0.00", "C 2.53 1.46 0.00", "C 3.68 0.71 0.00", "C 1.22 3.55 0.00", "C 2.46 2.83 0.00", "C 1.23 4.97 0.00", "C 3.68 -0.71 0.00", "C 4.92 -1.42 0.00", "C 4.92 1.42 0.00", "C 3.69 3.55 0.00", "C -3.68 0.71 0.00", "C -2.46 -2.83 0.00", "C -1.22 -3.55 0.00", "C -3.68 -0.71 0.00", "C -2.53 -1.46 0.00", "C -2.53 1.46 0.00", "C -2.46 2.83 0.00", "C 1.23 -4.97 0.00", "C 0.00 -2.92 0.00", "C 1.22 -3.55 0.00"], "landing_from_above": ["Si 1.15 -0.04 0.37", "C -1.23 3.55 -0.03", "C -0.02 2.91 -0.03", "C 2.46 -2.77 0.04", "C 3.68 -3.51 0.02", "C 2.48 -1.36 0.06", "C 2.46 1.34 0.05", "C 3.72 0.71 0.02", "C 1.22 3.51 0.01", "C 2.45 2.76 0.03", "C 1.22 4.94 0.02", "C 3.73 -0.72 0.03", "C 4.94 -1.42 0.01", "C 4.94 1.42 0.01", "C 3.67 3.51 0.02", "C -3.68 0.72 -0.05", "C -2.46 -2.83 -0.02", "C -1.22 -3.54 -0.01", "C -3.68 -0.71 -0.04", "C -2.54 -1.46 -0.04", "C -2.54 1.47 -0.05", "C -2.47 2.84 -0.04", "C 1.23 -4.95 0.02", "C 0.00 -2.91 -0.01", "C 1.23 -3.51 0.02"], "top_of_the_path": ["Si 1.15 -0.04 0.37", "C -1.23 3.55 -0.03", "C -0.02 2.91 -0.03", "C 2.46 -2.77 0.04", "C 3.68 -3.51 0.02", "C 2.48 -1.36 0.06", "C 2.46 1.34 0.05", "C 3.72 0.71 0.02", "C 1.22 3.51 0.01", "C 2.45 2.76 0.03", "C 1.22 4.94 0.02", "C 3.73 -0.72 0.03", "C 4.94 -1.42 0.01", "C 4.94 1.42 0.01", "C 3.67 3.51 0.02", "C -3.68 0.72 -0.05", "C -2.46 -2.83 -0.02", "C -1.22 -3.54 -0.01", "C -3.68 -0.71 -0.04", "C -2.54 -1.46 -0.04", "C -2.54 1.47 -0.05", "C -2.47 2.84 -0.04", "C 1.23 -4.95 0.02", "C 0.00 -2.91 -0.01", "C 1.23 -3.51 0.02"]}, "run_times": ["r²SCAN+rVV10 relaxations of the perfect sheet's unit in VASP, at eight lattice constants (2 atoms): 292 s on 8 vCPUs (AMD EPYC).", "r²SCAN+rVV10 relaxation in VASP, with any trials of other spin states, 6 runs (66 to 67 atoms): 1,765 to 10,991 s each on 16 vCPUs (AMD EPYC).", "a search for resting places and paths, by the learned potential PET-MAD-S 1.6 (67 atoms): 100 s on 8 vCPUs (AMD EPYC).", "r²SCAN+rVV10 relaxation of one image across its path, in VASP, 4 runs (67 atoms): 3,358 to 5,299 s each on 16 vCPUs (AMD EPYC).", "r²SCAN+rVV10 search for the lowest crossing of two spin states, in VASP (67 atoms): 6,450 s on 16 vCPUs (Intel Xeon).", "single points in VASP, with any trials of other spin states, by r²SCAN+rVV10, rev-vdW-DF2, RPBE+D3(0), 2 runs (66 to 67 atoms): 6,444 to 10,856 s each on 16 vCPUs (AMD EPYC, Intel Xeon).", "single points in VASP, with any trials of other spin states, by r²SCAN+rVV10, HSE06+D3(BJ), 2 runs (66 to 67 atoms): 2,584 to 7,638 s each on 32 vCPUs (AMD EPYC, Intel Xeon).", "single points in VASP, with any trials of other spin states, by r²SCAN+rVV10 (66 atoms): 3,222 s on 16 vCPUs (Intel Xeon).", "single points in VASP, with any trials of other spin states, by r²SCAN+rVV10, rev-vdW-DF2, RPBE+D3(0) (1 atoms): 624 s on 8 vCPUs (AMD EPYC).", "single points in VASP, with any trials of other spin states, by r²SCAN+rVV10, HSE06+D3(BJ) (1 atoms): 360 s on 8 vCPUs (AMD EPYC).", "single points in VASP, with any trials of other spin states, by r²SCAN+rVV10 (1 atoms): 328 s on 8 vCPUs (AMD EPYC)."]}